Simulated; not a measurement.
{"formula": "Ca4Ge5Si2", "space_group": "P2/m", "property": "plasma frequency and Fermi velocity", "method": {"name": "r²SCAN", "program": "The DFT code and BoltzTraP2 26.3.1", "known_error": "In our tests on 28 metals, its plasma frequencies missed the measured ones by 13% in the median and were mostly too high, most of all in the magnets Fe and FeSn, at 1.7 and 2.6 times the measured."}, "notes": ["BoltzTraP2 interpolated the bands from 4860 irreducible k-points. The sums over the Fermi surface are at 300 K, without spin–orbit coupling. The plasma frequency is Drude's, unscreened. All electrons are taken to have one mean free path λ, which isn't calculated. Correlations that make electrons heavier are left out."], "values": {"plasma_frequency_eV": 3.41, "rms_fermi_velocity_1e5_m_per_s": 5.1, "resistivity_times_mean_free_path_1e-16_ohm_m2": 23.2, "lowest_plasma_frequency_eV": 3.03, "highest_plasma_frequency_eV": 3.94, "resistivity_times_mean_free_path_along_best_axis_1e-16_ohm_m2": 18.9, "resistivity_times_mean_free_path_along_worst_axis_1e-16_ohm_m2": 28.7}, "structure": {"cell": {"a": 6.992, "b": 4.42, "c": 7.94, "beta": 90.58}, "sites": [["Ca", "2m", 0.2418, 0, 0.3749], ["Ca", "2m", 0.2703, 0, 0.8699], ["Ge", "1b", 0, 0.5, 0], ["Ge", "2n", 0.0731, 0.5, 0.651], ["Ge", "2n", 0.3812, 0.5, 0.1212], ["Si", "2n", 0.4171, 0.5, 0.6258]], "relaxed_in": "r²SCAN", "starting_structure": "a calculated one from the Alexandria database"}, "ground_state": {"method": "r²SCAN", "program": "dft", "energy_above_hull_meV_per_atom": 67, "magnetic_order": "none"}, "notes_on_the_results": {"notes": ["The plasma frequency is 3.94 eV at 8° from the normal to the ab plane, 3.21 along b and 3.03 at 8° from a, with a root mean square of 3.41. On their own k-mesh, these sums have 0.38 states per eV and atom at the Fermi level.", "The resistivity times λ is 18.9 × 10⁻¹⁶ Ω m² at 6° from the normal to the ab plane, 23.9 along b and 28.7 at 6° from a, with a harmonic mean of 23.2."]}, "run_times": {"this_property": ["r²SCAN single point with band energies, 10 runs (11 atoms, 180 k-points): from 14 s (bands at 91 k-points) to 66 s (bands at 2,430 k-points) on 16 vCPUs (AMD EPYC), summing to 5.1 min.", "BoltzTraP2, band interpolation and Boltzmann transport, 4 runs (11 atoms, 5 bands): from 4 s (91 irreducible k-points) to 16 s (1,727 irreducible k-points) on 4 vCPUs (AMD EPYC), summing to 30 s.", "BoltzTraP2, band interpolation and Boltzmann transport (11 atoms, 5 bands, 4,860 irreducible k-points): 1.7 min on 32 vCPUs (Intel Xeon).", "Together these used 2.3 vCPU-hours."]}}